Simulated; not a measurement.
{"material": "amorphous Si₀.₆Ho₀.₄O₁.₈ on monolayer MoTe₂", "family": "amorphous insulators on monolayer channels", "design": {"channel": "MoTe2", "host": "Si", "guest": "Ho", "share": 0.4, "nitrogen": 0}, "what": "one periodic stack of amorphous Si₀.₆Ho₀.₄O₁.₈ and monolayer MoTe₂, with two interfaces", "formula": "Ho22Mo12H8O103Si33Te24", "method": "A stack is periodic, with one perfect trigonal prismatic sheet of 12 formula units between the two faces of a film of the insulator. The film was melted and quenched alone by the learned potential PET-MAD, with every mass set to 25 u, and four hydrogens on each face, which extra anions balance (two H₂O in an oxide). Restraints kept it within 21 Å, the anions apart, and each hydrogen on an anion near its face. That potential, with D3's dispersion, laid the sheet on the film and set the stack's height. Then r²SCAN+rVV10 relaxed its atoms for up to about eight steps at Γ, and r²SCAN at one other k-point lined up the sheet and the film's middle by the potentials at their atoms. The insulator's edges are medians over 6 cells of the glass alone, which PET-MAD quenched and r²SCAN relaxed. They are from PBE0 with 1/ε∞ of exact exchange, in one snapshot of PET-MAD's zero-point and 300 K vibrations. The sheet is cut from the 2H crystal, as r²SCAN+rVV10 relaxes that. Its edges are the free sheet's in HSE06, each moved as spin–orbit coupling moves r²SCAN's. The code is our DFT code, but for the crystal, the spin–orbit shifts and the glass's ε∞, which are VASP's.", "check_against_measurements": {"summary": "This method failed its check, against 20 barriers for holes by photoemission on MoS₂ and WS₂ of one or more layers. A change of insulator was 1.31 eV off (root mean square), where 0.5 was allowed and predicting no change gives 1.28. The values were 1.0 eV off, and the worst, one each of TiO₂ and ZnO, 2.5 eV. Three changes of channel on silica were 0.95 eV off, against 0.57. Six conduction edges by internal photoemission were from 0.4 eV too low to 1.4 eV too high. These figures are from before hydrogen was tethered to the anions in the melt. The channel's gap, which the barrier for electrons subtracts, is unchecked, as are the density, the permittivity and the bonds.", "properties": {}}, "known_limit": "Where our DFT code holds a lanthanide's 4f shell in the core, it uses pslibrary's PAW files with an added f projector. That projector was set by agreement with VASP, so a repeat in VASP isn't wholly independent.", "caveats": ["The barriers rest on the dipoles of the film's faces, which the potential and the assumed amount of hydrogen set, and the standard errors leave that out. The potential feels no long-range field, and nothing keeps a film unpolarised. So a stack's barriers are for the film's middle, between faces whose own can differ by 2 eV. An insulator that is grown on a sheet may meet it quite differently, and its screening of the sheet's gap isn't included.", "A stack has a gap if r²SCAN gives it over 0.3 eV at its one k-point. The others are averaged in, and the mean is unsound if they are the majority.", "The learned potential treated Ho as Y. DFT has Ho with its 4f shell in the core, so the edges leave out any 4f levels.", "By our own rule, a cell is partly crystallised if its cations' strongest Bragg peak is over half a perfect crystal's. Glassy ones have 0.15 to 0.4 of it, and some lie between.", "The hybrid's gaps of these glasses can miss those of real films by about 2 eV either way. Silica's is 9.9 eV against a measured 8.9 (Afanas'ev and Stesmans, 2000).", "The quick quench leaves defects in some films, such as molecules of water, or silicon with under four anions."], "against_photoemission": "This very pair wasn't compared. In the check's SiO₂ on multilayer MoTe₂, the insulator's conduction edge over the channel's valence edge is 0.28 eV below one group's measured value. This design may miss by another amount.", "this_stack": {"electron_barrier_ev": 2.765, "hole_barrier_ev": 3.576, "r2scan_gap_at_one_k_point_ev": 1.519}, "mean_of_all_stacks": {"electron_barrier_ev": 2.459, "hole_barrier_ev": 3.882, "percent_with_a_gap": 93.75}, "partly_crystallised": false, "strongest_bragg_peak_of_the_cations": 0.184, "closest_pair_across_without_hydrogen": {"atoms": "Te–O", "angstrom": 3.22}, "hydrogens_on_no_anion": 0, "oxygens_with_two_or_more_hydrogens": 0, "silicons_with_under_four_anions": 0, "quench_ps": 13.8, "structure_from_learned_potential": {"lattice_angstrom": [[12.271, 0.0, 0.0], [-6.135, 10.627, 0.0], [0.0, 0.0, 27.559]], "sites_fractional": [["Mo", 0.1509, 0.6744, 0.0683], ["Te", 0.8187, 0.3426, 0.0039], ["Te", 0.819, 0.3407, 0.1343], ["Mo", 0.3182, 0.0088, 0.0677], ["Te", 0.9816, 0.6735, 0.0047], ["Te", 0.9862, 0.6766, 0.1335], ["Mo", 0.1522, 0.1767, 0.0668], ["Te", 0.8176, 0.8403, 0.0033], ["Te", 0.8202, 0.8434, 0.1342], ["Mo", 0.3178, 0.5086, 0.0687], ["Te", 0.9847, 0.1756, 0.0023], ["Te", 0.9868, 0.1753, 0.1329], ["Mo", 0.4866, 0.8425, 0.0683], ["Te", 0.1519, 0.5086, 0.003], ["Te", 0.1511, 0.5087, 0.134], ["Mo", 0.4858, 0.3422, 0.0692], ["Te", 0.151, 0.0075, 0.0022], ["Te", 0.1524, 0.0123, 0.1319], ["Mo", 0.6532, 0.675, 0.0695], ["Te", 0.3209, 0.3438, 0.003], ["Te", 0.3169, 0.3407, 0.1333], ["Mo", 0.8195, 0.0086, 0.0682], ["Te", 0.4864, 0.6746, 0.0039], ["Te", 0.4852, 0.6756, 0.1337], ["Mo", 0.652, 0.1751, 0.0687], ["Te", 0.3188, 0.8411, 0.0033], ["Te", 0.3191, 0.8421, 0.1325], ["Mo", 0.8176, 0.5079, 0.0698], ["Te", 0.486, 0.1761, 0.0034], ["Te", 0.484, 0.1734, 0.1337], ["Mo", 0.9848, 0.8425, 0.0685], ["Te", 0.6523, 0.5081, 0.0041], ["Te", 0.652, 0.5081, 0.1356], ["Mo", 0.986, 0.3423, 0.0684], ["Te", 0.6526, 0.0088, 0.0032], ["Te", 0.653, 0.0086, 0.1335], ["O", 0.6564, 0.0748, 0.6533], ["O", 0.2392, 0.1087, 0.344], ["O", 0.1514, 0.8844, 0.224], ["O", 0.6964, 0.162, 0.4644], ["Si", 0.69, 0.417, 0.6502], ["O", 0.6923, 0.1167, 0.288], ["Si", 0.8985, 0.8476, 0.4294], ["O", 0.3504, 0.3303, 0.4592], ["O", 0.7201, 0.6191, 0.7745], ["O", 0.4056, 0.6177, 0.6426], ["Si", 0.7139, 0.9804, 0.6662], ["Ho", 0.5907, 0.9265, 0.3226], ["O", 0.2897, 0.0456, 0.6193], ["O", 0.9965, 0.576, 0.8271], ["O", 0.353, 0.008, 0.4182], ["Ho", 0.503, 0.5294, 0.7837], ["O", 0.2982, 0.7814, 0.4821], ["O", 0.5792, 0.728, 0.806], ["Ho", 0.2465, 0.8782, 0.6698], ["O", 0.8684, 0.8254, 0.6967], ["O", 0.5819, 0.6588, 0.7112], ["Si", 0.9753, 0.8222, 0.7308], ["O", 0.177, 0.2093, 0.7595], ["O", 0.7585, 0.2833, 0.3539], ["O", 0.8573, 0.632, 0.555], ["O", 0.1661, 0.3225, 0.8414], ["O", 0.9368, 0.8631, 0.8796], ["Ho", 0.9019, 0.145, 0.316], ["O", 0.3693, 0.9164, 0.5655], ["O", 0.2908, 0.2148, 0.68], ["Si", 0.83, 0.2467, 0.4908], ["Ho", 0.5952, 0.2942, 0.8001], ["Ho", 0.9283, 0.3913, 0.7802], ["O", 0.8317, 0.4435, 0.64], ["O", 0.2811, 0.0527, 0.5236], ["O", 0.4407, 0.1073, 0.8073], ["Si", 0.9084, 0.3853, 0.6661], ["Ho", 0.9123, 0.5525, 0.4828], ["Si", 0.5684, 0.6315, 0.4766], ["O", 0.1901, 0.4074, 0.4301], ["Si", 0.499, 0.3691, 0.4617], ["Si", 0.2605, 0.1679, 0.6249], ["Ho", 0.434, 0.3001, 0.3498], ["Ho", 0.2238, 0.5275, 0.7063], ["O", 0.9557, 0.8703, 0.7841], ["Si", 0.6631, 0.1804, 0.6894], ["O", 0.8977, 0.514, 0.3199], ["O", 0.5001, 0.1704, 0.5729], ["Si", 0.0521, 0.763, 0.258], ["O", 0.3512, 0.698, 0.5595], ["Si", 0.4671, 0.0216, 0.7719], ["O", 0.937, 0.6741, 0.7364], ["Si", 0.8086, 0.7281, 0.5301], ["Ho", 0.6944, 0.9614, 0.4607], ["O", 0.066, 0.3566, 0.5419], ["Si", 0.131, 0.6388, 0.8596], ["O", 0.522, 0.167, 0.3313], ["Si", 0.3356, 0.4459, 0.4359], ["O", 0.0567, 0.7844, 0.6144], ["O", 0.3656, 0.8296, 0.3284], ["O", 0.2509, 0.742, 0.8323], ["O", 0.5216, 0.2918, 0.4204], ["O", 0.9663, 0.3087, 0.2633], ["O", 0.5375, 0.8886, 0.5104], ["O", 0.0719, 0.8247, 0.3119], ["O", 0.846, 0.3716, 0.516], ["O", 0.9426, 0.2951, 0.4487], ["O", 0.7592, 0.2526, 0.8169], ["O", 0.3125, 0.6644, 0.401], ["O", 0.5981, 0.1305, 0.7413], ["Si", 0.2061, 0.4669, 0.8313], ["O", 0.497, 0.718, 0.336], ["Si", 0.5021, 0.7098, 0.6849], ["Si", 0.3539, 0.6929, 0.3429], ["O", 0.0759, 0.2144, 0.3564], ["O", 0.8586, 0.946, 0.4478], ["O", 0.0195, 0.473, 0.7017], ["O", 0.3642, 0.276, 0.5894], ["O", 0.3662, 0.935, 0.7321], ["Si", 0.5028, 0.3047, 0.5706], ["O", 0.1389, 0.5122, 0.8723], ["Ho", 0.7504, 0.0793, 0.7953], ["Si", 0.3983, 0.826, 0.528], ["O", 0.0487, 0.9107, 0.422], ["O", 0.616, 0.9911, 0.3928], ["Si", 0.3623, 0.0453, 0.5661], ["O", 0.0295, 0.5622, 0.5736], ["Si", 0.7851, 0.5649, 0.7395], ["O", 0.9567, 0.3349, 0.6202], ["O", 0.5348, 0.3529, 0.5159], ["O", 0.8579, 0.734, 0.4738], ["O", 0.7411, 0.9851, 0.7244], ["O", 0.4002, 0.705, 0.7257], ["O", 0.6965, 0.6888, 0.2899], ["O", 0.2704, 0.2943, 0.2977], ["O", 0.3245, 0.4298, 0.7238], ["Ho", 0.6071, 0.6331, 0.3678], ["O", 0.2625, 0.7186, 0.6489], ["O", 0.8155, 0.9485, 0.8221], ["Ho", 0.5541, 0.128, 0.4118], ["O", 0.2553, 0.5752, 0.3115], ["O", 0.5369, 0.9565, 0.801], ["O", 0.0736, 0.7431, 0.517], ["O", 0.6133, 0.2716, 0.6702], ["Si", 0.0131, 0.6897, 0.5696], ["Ho", 0.2492, 0.9224, 0.3526], ["O", 0.839, 0.0192, 0.6334], ["O", 0.7776, 0.9476, 0.313], ["O", 0.1865, 0.5033, 0.6143], ["Ho", 0.8961, 0.8569, 0.3077], ["Si", 0.3111, 0.2917, 0.7309], ["Si", 0.0638, 0.4138, 0.4268], ["O", 0.1461, 0.4808, 0.7801], ["O", 0.033, 0.0629, 0.2891], ["O", 0.6049, 0.4665, 0.3317], ["Si", 0.149, 0.1613, 0.324], ["O", 0.592, 0.5216, 0.4501], ["Si", 0.3081, 0.6469, 0.6129], ["O", 0.8743, 0.8535, 0.5617], ["O", 0.5713, 0.4355, 0.8413], ["Ho", 0.7472, 0.5257, 0.2777], ["O", 0.9635, 0.2138, 0.786], ["O", 0.6121, 0.4142, 0.6032], ["O", 0.8383, 0.4779, 0.4152], ["O", 0.0083, 0.4264, 0.3721], ["Ho", 0.9638, 0.1691, 0.5779], ["O", 0.8245, 0.7698, 0.3798], ["Si", 0.0878, 0.2082, 0.8033], ["O", 0.5925, 0.8412, 0.6562], ["O", 0.1139, 0.1158, 0.6103], ["O", 0.4131, 0.5591, 0.4771], ["O", 0.8373, 0.1348, 0.5213], ["O", 0.103, 0.6958, 0.9085], ["Ho", 0.0688, 0.5063, 0.2907], ["Ho", 0.7334, 0.8062, 0.7585], ["O", 0.3551, 0.551, 0.8281], ["O", 0.1039, 0.907, 0.7027], ["O", 0.4404, 0.3229, 0.7581], ["Si", 0.2228, 0.6913, 0.4355], ["O", 0.0584, 0.0851, 0.8356], ["Ho", 0.1905, 0.9135, 0.4679], ["Si", 0.0583, 0.4464, 0.5807], ["O", 0.8154, 0.2678, 0.7017], ["O", 0.6543, 0.6674, 0.5264], ["Ho", 0.9679, 0.9109, 0.63], ["O", 0.083, 0.6529, 0.2475], ["O", 0.7096, 0.5256, 0.6874], ["O", 0.6873, 0.3294, 0.2645], ["O", 0.1007, 0.5512, 0.4538], ["O", 0.4055, 0.4676, 0.3837], ["O", 0.1603, 0.7615, 0.4085], ["Si", 0.8681, 0.4272, 0.3677], ["O", 0.6159, 0.7444, 0.4389], ["Si", 0.9425, 0.9444, 0.8322], ["O", 0.9039, 0.7187, 0.2491], ["O", 0.7779, 0.4387, 0.76], ["Si", 0.6607, 0.2247, 0.3046], ["Ho", 0.4213, 0.753, 0.8035], ["H", 0.8982, 0.289, 0.241], ["H", 0.2623, 0.3683, 0.3013], ["H", 0.6454, 0.7122, 0.271], ["H", 0.21, 0.8671, 0.2072], ["H", 0.6424, 0.5037, 0.8574], ["H", 0.0065, 0.9041, 0.9017], ["H", 0.1698, 0.7801, 0.9147], ["H", 0.9775, 0.6356, 0.8118]]}, "structure_after_r2scan": {"lattice_angstrom": [[12.271, 0.0, 0.0], [-6.135, 10.627, 0.0], [0.0, 0.0, 27.559]], "sites_fractional": [["Mo", 0.1912, 0.7178, 0.0827], ["Te", 0.8565, 0.3869, 0.0186], ["Te", 0.8585, 0.3875, 0.1487], ["Mo", 0.3545, 0.0531, 0.0833], ["Te", 0.0223, 0.7214, 0.0191], ["Te", 0.0261, 0.7224, 0.1463], ["Mo", 0.1911, 0.2203, 0.0831], ["Te", 0.8551, 0.8861, 0.0186], ["Te", 0.8582, 0.8886, 0.1501], ["Mo", 0.356, 0.5529, 0.084], ["Te", 0.0227, 0.2193, 0.0183], ["Te", 0.0244, 0.2198, 0.1483], ["Mo", 0.5251, 0.8879, 0.0839], ["Te", 0.191, 0.5521, 0.0173], ["Te", 0.1897, 0.5526, 0.1494], ["Mo", 0.5238, 0.3875, 0.0847], ["Te", 0.1897, 0.054, 0.0173], ["Te", 0.1904, 0.056, 0.1493], ["Mo", 0.6917, 0.7196, 0.0851], ["Te", 0.3584, 0.3879, 0.0184], ["Te", 0.3556, 0.3862, 0.1494], ["Mo", 0.8552, 0.0525, 0.0839], ["Te", 0.5251, 0.7199, 0.0195], ["Te", 0.5233, 0.7202, 0.1494], ["Mo", 0.6899, 0.2195, 0.0842], ["Te", 0.3575, 0.8867, 0.0181], ["Te", 0.3562, 0.8858, 0.1477], ["Mo", 0.8556, 0.553, 0.0839], ["Te", 0.5236, 0.2211, 0.0191], ["Te", 0.5213, 0.2178, 0.1493], ["Mo", 0.024, 0.8908, 0.0836], ["Te", 0.6897, 0.5536, 0.0191], ["Te", 0.6909, 0.5521, 0.1504], ["Mo", 0.0249, 0.3877, 0.0833], ["Te", 0.6902, 0.0541, 0.0184], ["Te", 0.6903, 0.0536, 0.1498], ["O", 0.6513, 0.0656, 0.6478], ["O", 0.2332, 0.1008, 0.3396], ["O", 0.1852, 0.8945, 0.2516], ["O", 0.6857, 0.1535, 0.4602], ["Si", 0.6825, 0.4066, 0.6448], ["O", 0.6865, 0.11, 0.2865], ["Si", 0.8836, 0.8362, 0.4294], ["O", 0.3414, 0.32, 0.4553], ["O", 0.7113, 0.609, 0.7689], ["O", 0.3956, 0.6088, 0.6401], ["Si", 0.7082, 0.9709, 0.6612], ["Ho", 0.5851, 0.9185, 0.3195], ["O", 0.2792, 0.0372, 0.6144], ["O", 0.9937, 0.5639, 0.8238], ["O", 0.3443, 0.0005, 0.412], ["Ho", 0.4955, 0.5196, 0.7783], ["O", 0.2892, 0.7729, 0.4792], ["O", 0.5728, 0.7166, 0.8022], ["Ho", 0.2365, 0.8696, 0.6639], ["O", 0.8609, 0.8189, 0.692], ["O", 0.5738, 0.6504, 0.7076], ["Si", 0.9667, 0.8129, 0.7259], ["O", 0.1675, 0.2002, 0.7523], ["O", 0.7451, 0.2773, 0.3522], ["O", 0.8482, 0.6192, 0.552], ["O", 0.1591, 0.3108, 0.835], ["O", 0.9186, 0.8583, 0.8766], ["Ho", 0.8979, 0.1333, 0.308], ["O", 0.3564, 0.9035, 0.5639], ["O", 0.2828, 0.2113, 0.6731], ["Si", 0.8186, 0.2379, 0.4871], ["Ho", 0.5865, 0.2842, 0.7934], ["Ho", 0.9207, 0.3828, 0.7756], ["O", 0.8256, 0.4354, 0.636], ["O", 0.2732, 0.0395, 0.518], ["O", 0.4355, 0.0978, 0.801], ["Si", 0.902, 0.3763, 0.662], ["Ho", 0.9055, 0.5439, 0.48], ["Si", 0.5574, 0.6205, 0.4733], ["O", 0.1801, 0.397, 0.4254], ["Si", 0.4902, 0.3592, 0.4565], ["Si", 0.2519, 0.1605, 0.6186], ["Ho", 0.4278, 0.2925, 0.3446], ["Ho", 0.2172, 0.5222, 0.7036], ["O", 0.9444, 0.8562, 0.7799], ["Si", 0.6571, 0.1705, 0.6841], ["O", 0.8886, 0.5054, 0.3167], ["O", 0.4905, 0.1578, 0.5682], ["Si", 0.0525, 0.759, 0.2675], ["O", 0.3405, 0.6872, 0.5568], ["Si", 0.4598, 0.0107, 0.7655], ["O", 0.9277, 0.6644, 0.7294], ["Si", 0.7955, 0.7129, 0.5279], ["Ho", 0.6801, 0.9519, 0.4577], ["O", 0.0588, 0.3474, 0.538], ["Si", 0.1253, 0.6245, 0.8585], ["O", 0.5115, 0.1569, 0.3273], ["Si", 0.3259, 0.4349, 0.4316], ["O", 0.0485, 0.7768, 0.6103], ["O", 0.3625, 0.8205, 0.3247], ["O", 0.2484, 0.7291, 0.833], ["O", 0.513, 0.2836, 0.4145], ["O", 0.9491, 0.3025, 0.2619], ["O", 0.5273, 0.8808, 0.5086], ["O", 0.0514, 0.8068, 0.3226], ["O", 0.836, 0.3634, 0.5125], ["O", 0.9333, 0.2879, 0.4458], ["O", 0.7505, 0.2436, 0.8107], ["O", 0.3082, 0.6571, 0.3982], ["O", 0.5925, 0.1194, 0.7358], ["Si", 0.1998, 0.456, 0.8267], ["O", 0.4928, 0.7099, 0.3332], ["Si", 0.4943, 0.702, 0.6816], ["Si", 0.3492, 0.6839, 0.34], ["O", 0.0677, 0.2057, 0.3501], ["O", 0.8421, 0.9323, 0.4492], ["O", 0.0129, 0.4625, 0.6979], ["O", 0.3566, 0.2666, 0.5827], ["O", 0.3589, 0.9271, 0.725], ["Si", 0.4954, 0.2932, 0.5648], ["O", 0.1346, 0.4981, 0.8695], ["Ho", 0.7417, 0.0714, 0.789], ["Si", 0.3871, 0.8155, 0.5255], ["O", 0.0335, 0.9029, 0.4224], ["O", 0.6049, 0.9806, 0.3898], ["Si", 0.3516, 0.0337, 0.5617], ["O", 0.0239, 0.5545, 0.5695], ["Si", 0.7771, 0.5552, 0.734], ["O", 0.9481, 0.3249, 0.6158], ["O", 0.5286, 0.3399, 0.51], ["O", 0.8436, 0.7189, 0.4716], ["O", 0.7344, 0.9751, 0.7193], ["O", 0.3942, 0.6977, 0.7233], ["O", 0.6932, 0.6821, 0.2881], ["O", 0.2644, 0.2845, 0.2928], ["O", 0.3166, 0.4236, 0.7198], ["Ho", 0.5987, 0.6241, 0.3648], ["O", 0.2517, 0.7071, 0.6469], ["O", 0.8059, 0.9404, 0.816], ["Ho", 0.5447, 0.1191, 0.407], ["O", 0.2492, 0.5641, 0.3097], ["O", 0.529, 0.9446, 0.7945], ["O", 0.0638, 0.7351, 0.5127], ["O", 0.6065, 0.2611, 0.665], ["Si", 0.005, 0.6814, 0.5655], ["Ho", 0.2494, 0.9183, 0.3447], ["O", 0.8338, 0.0106, 0.6286], ["O", 0.7699, 0.9383, 0.3108], ["O", 0.177, 0.4925, 0.6115], ["Ho", 0.8876, 0.8471, 0.3084], ["Si", 0.3031, 0.2848, 0.7248], ["Si", 0.0549, 0.4059, 0.4237], ["O", 0.1377, 0.4726, 0.7765], ["O", 0.0255, 0.051, 0.2846], ["O", 0.599, 0.4598, 0.328], ["Si", 0.1426, 0.1518, 0.319], ["O", 0.5822, 0.5123, 0.4458], ["Si", 0.2973, 0.6365, 0.6102], ["O", 0.8618, 0.838, 0.5597], ["O", 0.5524, 0.4167, 0.8345], ["Ho", 0.7423, 0.5202, 0.2748], ["O", 0.9547, 0.2059, 0.7804], ["O", 0.6054, 0.4026, 0.5974], ["O", 0.8312, 0.473, 0.4125], ["O", 0.9983, 0.4192, 0.3694], ["Ho", 0.9555, 0.1605, 0.5724], ["O", 0.8102, 0.7615, 0.3791], ["Si", 0.0789, 0.1982, 0.7966], ["O", 0.5854, 0.8317, 0.652], ["O", 0.1048, 0.1071, 0.6041], ["O", 0.4019, 0.5467, 0.4734], ["O", 0.8257, 0.1262, 0.5178], ["O", 0.0834, 0.6727, 0.9065], ["Ho", 0.0626, 0.4962, 0.2899], ["Ho", 0.7256, 0.7966, 0.7543], ["O", 0.3489, 0.5395, 0.8226], ["O", 0.0968, 0.8984, 0.6987], ["O", 0.4329, 0.314, 0.7512], ["Si", 0.217, 0.6844, 0.4318], ["O", 0.0496, 0.0742, 0.8281], ["Ho", 0.1808, 0.9035, 0.4614], ["Si", 0.0509, 0.4374, 0.5768], ["O", 0.8085, 0.2584, 0.6973], ["O", 0.6412, 0.6523, 0.5237], ["Ho", 0.9601, 0.9042, 0.6256], ["O", 0.0835, 0.6516, 0.2526], ["O", 0.6989, 0.5137, 0.6823], ["O", 0.679, 0.3228, 0.2621], ["O", 0.0939, 0.5443, 0.4504], ["O", 0.397, 0.4564, 0.3796], ["O", 0.1578, 0.7561, 0.4038], ["Si", 0.8582, 0.4203, 0.3649], ["O", 0.6033, 0.7344, 0.4362], ["Si", 0.9316, 0.9348, 0.827], ["O", 0.9099, 0.7217, 0.2511], ["O", 0.7712, 0.4299, 0.755], ["Si", 0.6523, 0.2173, 0.3018], ["Ho", 0.4165, 0.7423, 0.8009], ["H", 0.8754, 0.2905, 0.2444], ["H", 0.2568, 0.3591, 0.2953], ["H", 0.6465, 0.7073, 0.2675], ["H", 0.2359, 0.8825, 0.2275], ["H", 0.6016, 0.4697, 0.8609], ["H", 0.9877, 0.8485, 0.8876], ["H", 0.1518, 0.7375, 0.9247], ["H", 0.9589, 0.6179, 0.8178]]}, "definitions": "The barrier for holes is the channel's valence edge less the insulator's, and that for electrons is the insulator's conduction edge less the channel's. By our own rule, the glass's valence edge passes over one filled level for every 20 anions, which in oxides usually puts it 0.2 to 0.7 eV under the highest, and with nitrogen can put it further. Its conduction edge passes over up to as many empty levels that are spread over fewer than ten atoms.", "run_times": ["r²SCAN and HSE06 on the channel in our DFT code, 2 runs (3 to 12 atoms): 17 to 235 s each on 16 vCPUs (AMD EPYC, Intel Xeon).", "melt, quench and vibrations of the glass with PET-MAD, 6 runs (112 atoms): 2,403 to 2,603 s each on 4 vCPUs (AMD EPYC).", "r²SCAN relaxation of the glass in our DFT code, 6 runs (112 atoms): 119 to 552 s each on 16 vCPUs (AMD EPYC, Intel Xeon).", "levels of the glass in our DFT code, once with HSE06 and twice with dielectric-dependent PBE0, 6 runs (112 atoms): 223 to 451 s each on 16 vCPUs (AMD EPYC, Intel Xeon).", "melt and quench of the film with PET-MAD, 16 runs (166 atoms): 2,408 to 3,387 s each on 4 vCPUs (AMD EPYC).", "relaxation of the sheet on the film with PET-MAD and D3, 16 runs (202 atoms): 438 to 1,472 s each on 4 vCPUs (AMD EPYC).", "r²SCAN+rVV10 relaxation of the stack in our DFT code, 16 runs (202 atoms): 120 to 511 s each on 16 vCPUs (AMD EPYC, Intel Xeon)."]}